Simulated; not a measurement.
{"formula": "Hf2FeNiBi2", "space_group": "I-42d", "property": "effective masses", "method": {"name": "r²SCAN without spin–orbit coupling or phonons, as the bare bands' conductivity masses, averaged over each edge's carriers at 300 K", "program": "The DFT code and BoltzTraP2 26.3.1", "known_error": "We have no test on the edges of a gap that may lie between d levels, whose masses depend strongly on the functional."}, "notes": ["A carrier's mass is the harmonic mean over directions.", "The distance to the next band is the least at one k-point, among the states within 0.1 eV of the edge.", "Spin–orbit coupling on its heavy atoms can change the masses markedly.", "Spin–orbit coupling splits a degenerate valence top, and can make the holes' density-of-states mass lighter.", "Coordinates of k are in the reciprocal axes of the conventional cell.", "The remaining notes are on the crystal's structure and ground state.", "r²SCAN puts the magnetic metals Cr, Fe and Co too low in energy beside many of their compounds, so one that has been made can seem unstable, most of all where that element is among its competing phases."], "caution": "The crystal's structure or ground state is in some doubt; see the notes after the results.", "values": {"electron_mass_mₑ": 0.89, "electron_masses_by_direction_mₑ": {"in the ab plane": 0.76, "along c": 1.3}, "electron_density_of_states_mass_mₑ": 1.3, "effective_density_of_conduction_states_at_300_K_per_cm3": 3.9e+19, "conduction_bottom_at": "near k = (0, 0, 0.74)", "distance_to_the_next_conduction_band_eV": 0.0, "hole_mass_mₑ": 1.9, "hole_masses_by_direction_mₑ": {"in the ab plane": 1.4, "along c": 9.1}, "hole_density_of_states_mass_mₑ": 6.9, "effective_density_of_valence_states_at_300_K_per_cm3": 4.6e+20, "valence_top_at": "zone-boundary point k = (0.5, 0.5, 0)", "distance_to_the_next_valence_band_eV": 0.0}, "structure": {"cell": {"a": 6.181, "c": 12.339}, "sites": [["Hf", "8d", 0.2431, 0.25, 0.125], ["Fe", "4a", 0, 0, 0], ["Ni", "4b", 0, 0, 0.5], ["Bi", "8d", 0.7517, 0.25, 0.125]], "relaxed_in": "r²SCAN", "starting_structure": "a calculated one from the Open Quantum Materials Database"}, "ground_state": {"method": "r²SCAN", "program": "dft", "energy_above_hull_meV_per_atom": 69, "magnetic_order": "none"}, "notes_on_the_results": {"notes": ["Two bands meet at the valence top, to within 5 meV.", "The remaining notes are on the crystal's structure and ground state.", "Spin–orbit coupling narrows the gap in r²SCAN little, if at all. In our tests on such compounds of Pb, Bi or Po, that gap was typically 20 to 30% narrower than HSE06's, which may itself be too wide."]}, "run_times": {"this_property": ["r²SCAN single point with band energies, 3 runs (12 atoms, 5×5×5 k-mesh): from 21 s (bands at 2 k-points) to 31 s (bands at 30 k-points) on 4 vCPUs (AMD EPYC), summing to 76 s.", "r²SCAN single point with band energies, 4 runs (12 atoms, 5×5×5 k-mesh): from 31 s (bands at 190 k-points) to 58 s (bands at 320 k-points) on 16 vCPUs (AMD EPYC), summing to 3.0 min.", "BoltzTraP2, band interpolation and Boltzmann transport (12 atoms, 9 bands, 444 irreducible k-points): 16 s on 4 vCPUs (AMD EPYC).", "Together these used 53 vCPU-minutes."]}}